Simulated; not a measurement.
{"formula": "Bi4Ti3O12", "space_group": "Pc", "property": "point defect", "of": {"defect": "interstitial Bi"}, "method": {"name": "HSE06 supercell at one k-point, with the atoms held where r²SCAN left them after a search in PBEsol, and corrected for its size", "program": "VASP 6.6.1, with our DFT code for the band gap and the permittivities, and pydefect 0.10.1 for the correction", "known_error": "This sort of defect wasn't checked systematically, but donors' levels deeper than 0.1 eV were 0.3 eV from measured ones on average, and anion vacancies' 0.5 eV."}, "notes": ["Charges from +5 to −1 were calculated, in a supercell of 152 atoms whose images lie 10.9 Å apart. There, at one mean-value k-point, away from Γ, VASP relaxed 27 defect structures with PBEsol, and then, with r²SCAN, the best at each charge that the defect held. A relaxation stops, often at its first step in the second functional, once it is predicted to gain under 4 meV more in the first or 8 meV in the second, and that gain is counted. One that runs out of steps may have up to 50 meV left. The size correction (after Kumagai and Oba) uses a static permittivity of 51 to 102 by axis.", "Only its likeliest places were calculated, so a lower one may have been missed. Only the nearest neighbours are listed, so longer bonds may be left out.", "In such a compound of Bi and Ti, HSE06's gap may be too wide as well as too narrow, and the levels' depths err with it.", "The remaining notes are on the crystal's structure and ground state.", "With spin–orbit coupling a gap in r²SCAN is usually too narrow, so it needn't be nearer the real one than the gap without."], "caution": "Some of these results are doubtful; see the notes after them.", "structure": {"cell": {"a": 16.789, "b": 5.41, "c": 5.464, "beta": 99.33}, "sites": [["Bi", "2a", 0, 0.227, 0], ["Bi", "2a", 0.154, 0.2712, 0.5815], ["Bi", "2a", 0.4459, 0.2464, 0.7437], ["Bi", "2a", 0.7114, 0.25, 0.8803], ["Ti", "2a", 0.3225, 0.2508, 0.2317], ["Ti", "2a", 0.5814, 0.2524, 0.3573], ["Ti", "2a", 0.8346, 0.252, 0.49], ["O", "2a", 0.0782, 0.4896, 0.8176], ["O", "2a", 0.0784, 0.01, 0.3177], ["O", "2a", 0.2183, 0.3041, 0.1861], ["O", "2a", 0.3347, 0.0352, 0.5378], ["O", "2a", 0.3584, 0.4838, 1.0006], ["O", "2a", 0.4656, 0.1856, 0.348], ["O", "2a", 0.5661, 0.4633, 0.6677], ["O", "2a", 0.6004, 0.0267, 0.1244], ["O", "2a", 0.6983, 0.3229, 0.4671], ["O", "2a", 0.8001, 0.0282, 0.2177], ["O", "2a", 0.8276, 0.4515, 0.8026], ["O", "2a", 0.9397, 0.191, 0.5527]], "relaxed_in": "r²SCAN", "starting_structure": "a calculated one from the Materials Project"}, "values": {"host_band_gap_eV": 3.83, "stable_charges": [5, 3, 1, -1], "further_charges_may_be_stable": true, "transition_levels": [{"charges": "+5/+3", "above_valence_band_eV": 0.98, "below_conduction_band_eV": 2.85}, {"charges": "+3/+1", "above_valence_band_eV": 2.79, "below_conduction_band_eV": 1.04}, {"charges": "+1/-1", "above_valence_band_eV": 3.27, "below_conduction_band_eV": 0.56}]}, "ground_state": {"method": "r²SCAN", "program": "our DFT code", "energy_above_hull_meV_per_atom": 0, "magnetic_order": "none"}, "notes_on_the_results": {"notes": ["From another starting structure this defect rearranged the whole cell, so a lower form exists, its energies are upper limits, and its levels may be wrong.", "VASP then ran HSE06 on seven of the defect's structures and on the perfect cell, with the atoms held. Those are the states that were stable in r²SCAN or might become so, and the hybrid hasn't tested any other charge. The valence-band top is the perfect cell's highest level, moved by r²SCAN's step from its k-point to the true top, and the gap of 3.8 eV is HSE06's by our DFT code. These values leave out spin–orbit coupling, which narrows the ground state's gap by 0.13 eV.", "As the Fermi level rises through the gap, the defect's charge goes from +5 to +3, then +1, then −1. (+5/+3) lies 0.98 eV above the valence-band top and 2.85 eV below the conduction-band bottom. It takes more than one electron at once, but there the charge +4 lies 0.04 eV higher, so near that a negative U isn't shown. (+3/+1) lies 2.79 eV above the valence-band top and 1.04 eV below the conduction-band bottom. It takes more than one electron at once (negative U), and there the charge +2 lies 0.43 eV higher. (+1/−1) lies 3.27 eV above the valence-band top and 0.56 eV below the conduction-band bottom. It takes more than one electron at once (negative U), and there the charge 0 lies 0.21 eV higher.", "Counting from the valence-band top, the study from r²SCAN's energies, in the same gap, has (+5/+4) at 1.09 eV; (+4/+3) at 1.17 eV; (+3/+1) at 2.85 eV; (+1/−1) at 3.31 eV.", "At a charge of +3, it has 7 O at 2.27 to 2.71 Å, and one Bi atom has moved 1.1 Å away from it. At a charge of +1, it has 4 O at 2.29 to 2.42 Å, and 2 Bi atoms have moved 0.6 to 0.8 Å away from it. At a charge of +5, it has 5 O at 2.05 to 2.11 Å, and one Bi atom has moved 1.5 Å away from it. At a charge of −1, it has 2 O at 2.19 to 2.56 Å and 1 Ti at 2.58 Å, and one O atom has moved 1.2 Å away from it.", "At a charge of +5, HSE06 leaves a force of 0.8 eV/Å, net of any in the perfect cell, on an atom, so that state might gain up to some tenths of an eV by relaxing.", "At a charge of +5 at least one starting structure didn't settle, or rearranged the whole cell, and is left out. At a charge of +5 the correction for the cell's size is 1.0 eV. It takes the charge as a point, and hasn't been tested here at so high a charge, so what rests on that state is less sure than usual.", "The remaining notes are on the crystal's structure and ground state.", "The ground state's band edges weren't searched for again with spin–orbit coupling, so its gap with that may be too wide.", "Without spin–orbit coupling, a wide gap in r²SCAN of an oxide of Bi is typically within about 10% of the measured edge of absorption."]}, "run_times": {"this_property": ["Our DFT code, r²SCAN single point (38 atoms, 24 k-points): 41 s on 4 vCPUs (AMD EPYC).", "Our DFT code, HSE06 single point with band energies (38 atoms, 30 k-points, bands at 4 k-points): 5.2 min on 32 vCPUs (AMD EPYC).", "Our DFT code, r²SCAN single point with band energies (38 atoms, 50 k-points, bands at 4 k-points): 23 s on 16 vCPUs (AMD EPYC).", "Our DFT code, r²SCAN DFPT Γ-point phonons, permittivity and Born charges with their ground state (38 atoms, 40 k-points, further k-points of its own for the field's response): 6.8 min on 16 vCPUs (AMD EPYC).", "Our DFT code, r²SCAN DFPT Γ-point phonons with their ground state (38 atoms, 120 k-points): 25 min on 16 vCPUs (AMD EPYC).", "pydefect, finite-size charge corrections, 40 runs: 2 to 5 s each on 4 vCPUs, summing to 2.0 min.", "Its runs, timed or not, include those on the perfect crystal, and the semilocal search for the defect's structures."]}}